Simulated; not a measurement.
{"material": "amorphous Hf₀.₇Pr₀.₃O₁.₃₅N₀.₃₄ on GaN", "family": "amorphous insulators on GaN and silicon carbide", "design": {"channel": "GaN", "host": "Hf", "guest": "Pr", "share": 0.3, "nitrogen": 0.2}, "what": "one periodic stack of amorphous Hf₀.₇Pr₀.₃O₁.₃₅N₀.₃₄ and GaN(0001), with two interfaces", "formula": "Ga120Hf28Pr12H18N136O59", "method": "Quenched from the melt with the learned potential PET-MAD, and partly relaxed in r²SCAN (our DFT code) with the channel's inner planes held. The barriers use this stack's line-up, HSE06 edges for the channel, and dielectric-dependent PBE0 edges for the vibrating glass. The channel is two mirrored halves, whose backs are capped with hydrogen and face each other across a gap.", "check_against_measurements": {"summary": "Barriers for holes were compared with 18 photoemission values from three groups, mostly of simple oxides on GaN. A change of insulator within one group's values was 0.63 eV off, against 1.03 eV for predicting no change, but among the metal oxides alone it was hardly better than predicting no change. Barriers for electrons failed the same check (1.6 eV off, no better than no change), and oxynitrides, the interface's own dipole and the other properties are unchecked.", "properties": {"barrier for holes": {"bar": "missed, with an error in a change of 0.63 eV, where 0.5 was allowed and predicting no change gives 1.03", "least_change_taken_as_resolved": "0.65 eV"}}, "failed": {"barrier for electrons": "an error in a change of 1.63 eV, against a bar of 0.50 and 1.60 for predicting no change"}}, "known_limit": "Against 12 measured cases on GaN and SiC, ten of this method's conduction edges were within about 0.8 eV, as often high as low. MgO's was about 3 eV too low, and that of an oxide of Al and Ti 1.5 eV too high. So a change in the barrier for electrons between insulators was no better than predicting none. Where our DFT code holds a lanthanide's 4f shell in the core, it uses pslibrary's PAW files with an added f projector. That projector was set by agreement with VASP, so a repeat in VASP isn't wholly independent.", "caveats": ["The learned potential treated Pr as La. DFT has Pr with its 4f shell in the core, so the edges leave out any 4f levels.", "By our own rule, a cell is partly crystallised if its cations' strongest Bragg peak is over half a perfect crystal's. Glassy ones have 0.15 to 0.4 of it, and some lie between.", "The hybrid's gaps of these glasses can miss those of real films by about 2 eV either way. Silica's is 9.9 eV against a measured 8.9 (Afanas'ev and Stesmans, 2000), and MgO's barriers on GaN are 2.3 eV for holes and 0.1 for electrons, against a measured 1.2 and 2.8 (Supardan and colleagues, 2019)."], "against_photoemission": "This very pair wasn't compared. In the check's HfO₂ on GaN, the barrier for holes is 0.31 eV above the median of 2 series of measurements (whose values span 1.3 eV). Nitrogen moves the valence edge, and this design may miss by another amount.", "quench_ps": 13.8, "partly_crystallised": false, "strongest_bragg_peak_of_the_cations": 0.301, "barriers_ev": {"electrons": 1.287, "holes": -0.056}, "r2scan_gap_at_one_k_point_ev": 0.893, "largest_force_left_ev_angstrom": 0.127, "structure_from_learned_potential": {"lattice_angstrom": [[9.567, 5.524, 0.0], [-9.567, 5.524, 0.0], [0.0, 0.0, 46.101]], "sites_fractional": [["Ga", 0.9946, 0.4911, 0.608], ["Ga", 0.174, 0.8302, 0.6056], ["Ga", 0.0031, 0.9949, 0.6122], ["Ga", 0.1742, 0.3345, 0.6127], ["Ga", 0.3279, 0.6594, 0.6075], ["Ga", 0.3306, 0.1553, 0.6084], ["Ga", 0.5016, 0.4983, 0.6117], ["Ga", 0.6669, 0.8319, 0.6012], ["Ga", 0.5063, 0.997, 0.6136], ["Ga", 0.6596, 0.3221, 0.6088], ["Ga", 0.8371, 0.6602, 0.5996], ["Ga", 0.8437, 0.1664, 0.6135], ["N", 0.1633, 0.6593, 0.5931], ["N", 0.3427, 0.9959, 0.5943], ["N", 0.1647, 0.1609, 0.5962], ["N", 0.3379, 0.4981, 0.5951], ["N", 0.498, 0.8285, 0.5955], ["N", 0.4956, 0.3296, 0.5956], ["N", 0.6691, 0.6639, 0.5947], ["N", 0.8378, 0.9963, 0.5963], ["N", 0.672, 0.1593, 0.5965], ["N", 0.8254, 0.489, 0.593], ["N", 0.0032, 0.8315, 0.5949], ["N", 0.006, 0.3299, 0.5954], ["Ga", 0.1659, 0.6649, 0.5515], ["Ga", 0.3364, 0.0009, 0.5522], ["Ga", 0.1668, 0.1672, 0.5535], ["Ga", 0.3329, 0.4984, 0.5529], ["Ga", 0.4973, 0.8335, 0.552], ["Ga", 0.4994, 0.333, 0.553], ["Ga", 0.6644, 0.6643, 0.5507], ["Ga", 0.8366, 0.003, 0.5525], ["Ga", 0.6677, 0.1646, 0.5538], ["Ga", 0.8326, 0.4958, 0.5507], ["Ga", 0.0024, 0.8363, 0.5514], ["Ga", 0.0013, 0.3322, 0.5533], ["N", 0.0, 0.5, 0.5384], ["N", 0.1667, 0.8333, 0.5384], ["N", 0.0, 0.0, 0.5384], ["N", 0.1667, 0.3333, 0.5384], ["N", 0.3333, 0.6667, 0.5384], ["N", 0.3333, 0.1667, 0.5384], ["N", 0.5, 0.5, 0.5384], ["N", 0.6667, 0.8333, 0.5384], ["N", 0.5, 0.0, 0.5384], ["N", 0.6667, 0.3333, 0.5384], ["N", 0.8333, 0.6667, 0.5384], ["N", 0.8333, 0.1667, 0.5384], ["Ga", 0.0, 0.5, 0.4959], ["Ga", 0.1667, 0.8333, 0.4959], ["Ga", 0.0, 0.0, 0.4959], ["Ga", 0.1667, 0.3333, 0.4959], ["Ga", 0.3333, 0.6667, 0.4959], ["Ga", 0.3333, 0.1667, 0.4959], ["Ga", 0.5, 0.5, 0.4959], ["Ga", 0.6667, 0.8333, 0.4959], ["Ga", 0.5, 0.0, 0.4959], ["Ga", 0.6667, 0.3333, 0.4959], ["Ga", 0.8333, 0.6667, 0.4959], ["Ga", 0.8333, 0.1667, 0.4959], ["N", 0.1667, 0.6667, 0.4821], ["N", 0.3333, 1.0, 0.4821], ["N", 0.1667, 0.1667, 0.4821], ["N", 0.3333, 0.5, 0.4821], ["N", 0.5, 0.8333, 0.4821], ["N", 0.5, 0.3333, 0.4821], ["N", 0.6667, 0.6667, 0.4821], ["N", 0.8333, 1.0, 0.4821], ["N", 0.6667, 0.1667, 0.4821], ["N", 0.8333, 0.5, 0.4821], ["N", 0.0, 0.8333, 0.4821], ["N", 1.0, 0.3333, 0.4821], ["Ga", 0.1667, 0.6667, 0.4396], ["Ga", 0.3333, 1.0, 0.4396], ["Ga", 0.1667, 0.1667, 0.4396], ["Ga", 0.3333, 0.5, 0.4396], ["Ga", 0.5, 0.8333, 0.4396], ["Ga", 0.5, 0.3333, 0.4396], ["Ga", 0.6667, 0.6667, 0.4396], ["Ga", 0.8333, 1.0, 0.4396], ["Ga", 0.6667, 0.1667, 0.4396], ["Ga", 0.8333, 0.5, 0.4396], ["Ga", 0.0, 0.8333, 0.4396], ["Ga", 1.0, 0.3333, 0.4396], ["N", 0.0, 0.5, 0.4257], ["N", 0.1667, 0.8333, 0.4257], ["N", 0.0, 0.0, 0.4257], ["N", 0.1667, 0.3333, 0.4257], ["N", 0.3333, 0.6667, 0.4257], ["N", 0.3333, 0.1667, 0.4257], ["N", 0.5, 0.5, 0.4257], ["N", 0.6667, 0.8333, 0.4257], ["N", 0.5, 0.0, 0.4257], ["N", 0.6667, 0.3333, 0.4257], ["N", 0.8333, 0.6667, 0.4257], ["N", 0.8333, 0.1667, 0.4257], ["Ga", 0.0, 0.5, 0.3833], ["Ga", 0.1667, 0.8333, 0.3833], ["Ga", 0.0, 0.0, 0.3833], ["Ga", 0.1667, 0.3333, 0.3833], ["Ga", 0.3333, 0.6667, 0.3833], ["Ga", 0.3333, 0.1667, 0.3833], ["Ga", 0.5, 0.5, 0.3833], ["Ga", 0.6667, 0.8333, 0.3833], ["Ga", 0.5, 0.0, 0.3833], ["Ga", 0.6667, 0.3333, 0.3833], ["Ga", 0.8333, 0.6667, 0.3833], ["Ga", 0.8333, 0.1667, 0.3833], ["N", 0.1667, 0.6667, 0.3694], ["N", 0.3333, 1.0, 0.3694], ["N", 0.1667, 0.1667, 0.3694], ["N", 0.3333, 0.5, 0.3694], ["N", 0.5, 0.8333, 0.3694], ["N", 0.5, 0.3333, 0.3694], ["N", 0.6667, 0.6667, 0.3694], ["N", 0.8333, 1.0, 0.3694], ["N", 0.6667, 0.1667, 0.3694], ["N", 0.8333, 0.5, 0.3694], ["N", 0.0, 0.8333, 0.3694], ["N", 1.0, 0.3333, 0.3694], ["H", 0.3333, 1.0, 0.3473], ["H", 0.1667, 0.1667, 0.3473], ["H", 0.3333, 0.5, 0.3473], ["H", 0.5, 0.8333, 0.3473], ["H", 0.6667, 0.6667, 0.3473], ["H", 0.6667, 0.1667, 0.3473], ["H", 0.8333, 0.5, 0.3473], ["H", 0.0, 0.8333, 0.3473], ["H", 1.0, 0.3333, 0.3473], ["Ga", 0.998, 0.4977, 0.9986], ["Ga", 0.168, 0.8303, 0.9979], ["Ga", 0.9984, 0.9979, 0.0107], ["Ga", 0.1591, 0.3276, 0.9998], ["Ga", 0.3302, 0.6637, 0.0002], ["Ga", 0.3298, 0.1631, 0.0], ["Ga", 0.5061, 0.5037, 0.0013], ["Ga", 0.6641, 0.8323, 0.0018], ["Ga", 0.4983, 0.9993, 0.9996], ["Ga", 0.6656, 0.3306, 0.9986], ["Ga", 0.8326, 0.6635, 0.0011], ["Ga", 0.8299, 0.1678, 0.9973], ["N", 0.1644, 0.6636, 0.0138], ["N", 0.331, 0.9976, 0.014], ["N", 0.1665, 0.1656, 0.0156], ["N", 0.3319, 0.4961, 0.013], ["N", 0.497, 0.8314, 0.0141], ["N", 0.4986, 0.3309, 0.0128], ["N", 0.6707, 0.6701, 0.0153], ["N", 0.8314, 0.0014, 0.0139], ["N", 0.6644, 0.1654, 0.0137], ["N", 0.831, 0.4971, 0.0137], ["N", 0.0006, 0.8301, 0.014], ["N", 0.9955, 0.3315, 0.0141], ["Ga", 0.1661, 0.6657, 0.056], ["Ga", 0.3333, 0.9995, 0.056], ["Ga", 0.1698, 0.1696, 0.0579], ["Ga", 0.333, 0.4998, 0.0559], ["Ga", 0.4986, 0.8332, 0.0564], ["Ga", 0.5005, 0.3328, 0.0559], ["Ga", 0.6674, 0.6671, 0.0571], ["Ga", 0.8306, 0.0011, 0.0574], ["Ga", 0.6663, 0.1668, 0.0558], ["Ga", 0.8331, 0.4984, 0.0561], ["Ga", 0.0007, 0.83, 0.0574], ["Ga", 0.9992, 0.3335, 0.0559], ["N", 0.0, 0.5, 0.0702], ["N", 0.1667, 0.8333, 0.0702], ["N", 0.0, 0.0, 0.0702], ["N", 0.1667, 0.3333, 0.0702], ["N", 0.3333, 0.6667, 0.0702], ["N", 0.3333, 0.1667, 0.0702], ["N", 0.5, 0.5, 0.0702], ["N", 0.6667, 0.8333, 0.0702], ["N", 0.5, 0.0, 0.0702], ["N", 0.6667, 0.3333, 0.0702], ["N", 0.8333, 0.6667, 0.0702], ["N", 0.8333, 0.1667, 0.0702], ["Ga", 0.0, 0.5, 0.1127], ["Ga", 0.1667, 0.8333, 0.1127], ["Ga", 0.0, 0.0, 0.1127], ["Ga", 0.1667, 0.3333, 0.1127], ["Ga", 0.3333, 0.6667, 0.1127], ["Ga", 0.3333, 0.1667, 0.1127], ["Ga", 0.5, 0.5, 0.1127], ["Ga", 0.6667, 0.8333, 0.1127], ["Ga", 0.5, 0.0, 0.1127], ["Ga", 0.6667, 0.3333, 0.1127], ["Ga", 0.8333, 0.6667, 0.1127], ["Ga", 0.8333, 0.1667, 0.1127], ["N", 0.1667, 0.6667, 0.1266], ["N", 0.3333, 1.0, 0.1266], ["N", 0.1667, 0.1667, 0.1266], ["N", 0.3333, 0.5, 0.1266], ["N", 0.5, 0.8333, 0.1266], ["N", 0.5, 0.3333, 0.1266], ["N", 0.6667, 0.6667, 0.1266], ["N", 0.8333, 1.0, 0.1266], ["N", 0.6667, 0.1667, 0.1266], ["N", 0.8333, 0.5, 0.1266], ["N", 0.0, 0.8333, 0.1266], ["N", 1.0, 0.3333, 0.1266], ["Ga", 0.1667, 0.6667, 0.169], ["Ga", 0.3333, 1.0, 0.169], ["Ga", 0.1667, 0.1667, 0.169], ["Ga", 0.3333, 0.5, 0.169], ["Ga", 0.5, 0.8333, 0.169], ["Ga", 0.5, 0.3333, 0.169], ["Ga", 0.6667, 0.6667, 0.169], ["Ga", 0.8333, 1.0, 0.169], ["Ga", 0.6667, 0.1667, 0.169], ["Ga", 0.8333, 0.5, 0.169], ["Ga", 0.0, 0.8333, 0.169], ["Ga", 1.0, 0.3333, 0.169], ["N", 0.0, 0.5, 0.1829], ["N", 0.1667, 0.8333, 0.1829], ["N", 0.0, 0.0, 0.1829], ["N", 0.1667, 0.3333, 0.1829], ["N", 0.3333, 0.6667, 0.1829], ["N", 0.3333, 0.1667, 0.1829], ["N", 0.5, 0.5, 0.1829], ["N", 0.6667, 0.8333, 0.1829], ["N", 0.5, 0.0, 0.1829], ["N", 0.6667, 0.3333, 0.1829], ["N", 0.8333, 0.6667, 0.1829], ["N", 0.8333, 0.1667, 0.1829], ["Ga", 0.0, 0.5, 0.2253], ["Ga", 0.1667, 0.8333, 0.2253], ["Ga", 0.0, 0.0, 0.2253], ["Ga", 0.1667, 0.3333, 0.2253], ["Ga", 0.3333, 0.6667, 0.2253], ["Ga", 0.3333, 0.1667, 0.2253], ["Ga", 0.5, 0.5, 0.2253], ["Ga", 0.6667, 0.8333, 0.2253], ["Ga", 0.5, 0.0, 0.2253], ["Ga", 0.6667, 0.3333, 0.2253], ["Ga", 0.8333, 0.6667, 0.2253], ["Ga", 0.8333, 0.1667, 0.2253], ["N", 0.1667, 0.6667, 0.2392], ["N", 0.3333, 1.0, 0.2392], ["N", 0.1667, 0.1667, 0.2392], ["N", 0.3333, 0.5, 0.2392], ["N", 0.5, 0.8333, 0.2392], ["N", 0.5, 0.3333, 0.2392], ["N", 0.6667, 0.6667, 0.2392], ["N", 0.8333, 1.0, 0.2392], ["N", 0.6667, 0.1667, 0.2392], ["N", 0.8333, 0.5, 0.2392], ["N", 0.0, 0.8333, 0.2392], ["N", 1.0, 0.3333, 0.2392], ["H", 0.3333, 1.0, 0.2614], ["H", 0.1667, 0.1667, 0.2614], ["H", 0.3333, 0.5, 0.2614], ["H", 0.5, 0.8333, 0.2614], ["H", 0.6667, 0.6667, 0.2614], ["H", 0.6667, 0.1667, 0.2614], ["H", 0.8333, 0.5, 0.2614], ["H", 0.0, 0.8333, 0.2614], ["H", 1.0, 0.3333, 0.2614], ["Pr", 0.3476, 0.4421, 0.9351], ["Pr", 0.1576, 0.3744, 0.8685], ["O", 0.6264, 0.2909, 0.6477], ["O", 0.8639, 0.9551, 0.7415], ["Hf", 0.5002, 0.8281, 0.9359], ["O", 0.0535, 0.7645, 0.6938], ["O", 0.9341, 0.5289, 0.7937], ["O", 0.5551, 0.8739, 0.8469], ["Hf", 0.6555, 0.1622, 0.9325], ["Hf", 0.1235, 0.6449, 0.6673], ["Hf", 0.1816, 0.0099, 0.8157], ["O", 0.0786, 0.7996, 0.8261], ["Pr", 0.4177, 0.6185, 0.7473], ["Hf", 0.7743, 0.5443, 0.8141], ["Hf", 0.0522, 0.1811, 0.6728], ["N", 0.3452, 0.0083, 0.85], ["N", 0.8128, 0.357, 0.7378], ["N", 0.5528, 0.7363, 0.694], ["Pr", 0.8071, 0.3162, 0.6755], ["O", 0.6253, 0.1197, 0.7778], ["O", 0.7814, 0.9927, 0.8059], ["O", 0.6604, 0.8321, 0.9612], ["O", 0.4296, 0.6287, 0.8035], ["O", 0.3426, 0.8257, 0.9098], ["Hf", 0.618, 0.7857, 0.8165], ["O", 0.8557, 0.8666, 0.9121], ["O", 0.3344, 0.6675, 0.959], ["O", 0.4054, 0.3549, 0.8937], ["O", 0.1798, 0.8248, 0.6453], ["N", 0.472, 0.1242, 0.9051], ["O", 0.5413, 0.5378, 0.9623], ["O", 0.1683, 0.4899, 0.9136], ["Hf", 0.802, 0.3169, 0.7811], ["O", 0.3643, 0.4433, 0.7107], ["O", 0.6988, 0.5565, 0.9077], ["N", 0.2148, 0.3471, 0.6538], ["O", 0.038, 0.7829, 0.7557], ["N", 0.1334, 0.2924, 0.9601], ["N", 0.9942, 0.5015, 0.9573], ["Hf", 0.0197, 0.3952, 0.7345], ["O", 0.6637, 0.1515, 0.863], ["Pr", 0.1589, 0.6434, 0.8072], ["Hf", 0.9943, 0.3226, 0.9368], ["Hf", 0.3316, 0.1532, 0.8783], ["N", 0.2969, 0.2179, 0.8362], ["N", 0.4972, 0.0003, 0.9584], ["O", 0.0146, 0.9835, 0.6535], ["Pr", 0.508, 0.1933, 0.8167], ["O", 0.5297, 0.675, 0.9122], ["O", 0.7008, 0.736, 0.8546], ["Pr", 0.0416, 0.0528, 0.9385], ["Pr", 0.9665, 0.7813, 0.871], ["O", 0.0511, 0.4988, 0.8526], ["O", 0.6609, 0.4046, 0.781], ["Hf", 0.1707, 0.7527, 0.7296], ["O", 0.2961, 0.6975, 0.7026], ["O", 0.3918, 0.5263, 0.8555], ["O", 0.0036, 0.1884, 0.9054], ["O", 0.1831, 0.1208, 0.6985], ["Hf", 0.3609, 0.4162, 0.814], ["Pr", 0.7986, 0.0007, 0.8726], ["Hf", 0.9869, 0.1461, 0.812], ["Hf", 0.5647, 0.5419, 0.8712], ["O", 0.0023, 0.015, 0.8435], ["N", 0.8182, 0.1668, 0.9568], ["O", 0.9231, 0.2212, 0.8488], ["O", 0.7503, 0.3339, 0.8233], ["O", 0.0714, 0.06, 0.7862], ["N", 0.8841, 0.1736, 0.6533], ["O", 0.3152, 0.1091, 0.6475], ["Hf", 0.1591, 0.6647, 0.9323], ["O", 0.682, 0.4648, 0.6942], ["O", 0.5172, 0.9674, 0.6529], ["O", 0.6331, 0.9852, 0.9087], ["N", 0.5298, 0.5337, 0.6524], ["N", 0.3151, 0.9515, 0.7112], ["O", 0.6776, 0.3349, 0.9574], ["Hf", 0.3252, 0.0019, 0.9372], ["O", 0.4867, 0.24, 0.7314], ["O", 0.1546, 0.3539, 0.8148], ["O", 0.5942, 0.9958, 0.7264], ["O", 0.8298, 0.6592, 0.9604], ["Hf", 0.4848, 0.9821, 0.8736], ["N", 0.1702, 0.825, 0.9576], ["Hf", 0.8704, 0.7978, 0.7605], ["O", 0.9986, 0.651, 0.9086], ["Hf", 0.4827, 0.8745, 0.6906], ["O", 0.2995, 0.6509, 0.6478], ["O", 0.7292, 0.6374, 0.7379], ["O", 0.3773, 0.3982, 0.7718], ["Hf", 0.373, 0.5449, 0.6733], ["O", 0.5681, 0.4556, 0.8319], ["Hf", 0.7015, 0.7034, 0.9351], ["Pr", 0.4515, 0.3004, 0.6755], ["O", 0.9194, 0.224, 0.774], ["O", 0.7773, 0.7193, 0.7994], ["Hf", 0.8315, 0.5066, 0.9332], ["O", 0.8235, 0.5446, 0.8562], ["N", 0.3282, 0.0682, 0.7822], ["O", 0.1791, 0.0186, 0.905], ["O", 0.0407, 0.5318, 0.7058], ["Hf", 0.182, 0.9614, 0.6764], ["Hf", 0.6676, 0.4212, 0.736], ["Hf", 0.4355, 0.0294, 0.749], ["O", 0.8248, 0.3418, 0.9075], ["Hf", 0.8471, 0.3571, 0.8607], ["O", 0.6127, 0.8158, 0.7708], ["Hf", 0.732, 0.0089, 0.7589], ["Pr", 0.7252, 0.6881, 0.6838], ["N", 0.9616, 0.4998, 0.6472], ["Pr", 0.2415, 0.1952, 0.7459], ["O", 0.0349, 0.253, 0.7129], ["O", 0.166, 0.5413, 0.7596], ["O", 0.297, 0.1416, 0.9602], ["O", 0.3253, 0.8221, 0.7613]]}, "structure_after_r2scan": {"lattice_angstrom": [[9.567, 5.524, 0.0], [-9.567, 5.524, 0.0], [0.0, 0.0, 46.101]], "sites_fractional": [["Ga", 0.9941, 0.4945, 0.6084], ["Ga", 0.1728, 0.8337, 0.6059], ["Ga", 0.0028, 1.0, 0.6121], ["Ga", 0.1741, 0.3382, 0.6128], ["Ga", 0.3258, 0.6621, 0.6076], ["Ga", 0.3307, 0.1599, 0.6088], ["Ga", 0.5015, 0.5038, 0.6118], ["Ga", 0.6659, 0.8342, 0.6022], ["Ga", 0.5043, 0.0005, 0.613], ["Ga", 0.6584, 0.3255, 0.6096], ["Ga", 0.8371, 0.6622, 0.6009], ["Ga", 0.842, 0.1706, 0.614], ["N", 0.1623, 0.6632, 0.593], ["N", 0.3413, 0.9996, 0.5943], ["N", 0.1649, 0.1644, 0.596], ["N", 0.3375, 0.5021, 0.5949], ["N", 0.4972, 0.831, 0.5954], ["N", 0.4952, 0.3336, 0.5957], ["N", 0.6701, 0.6676, 0.5945], ["N", 0.8366, 0.9995, 0.5964], ["N", 0.6703, 0.1627, 0.5965], ["N", 0.8244, 0.4911, 0.593], ["N", 0.002, 0.8346, 0.595], ["N", 0.0056, 0.3335, 0.5954], ["Ga", 0.1657, 0.6653, 0.5517], ["Ga", 0.3362, 0.0013, 0.5525], ["Ga", 0.1668, 0.1677, 0.5536], ["Ga", 0.3329, 0.4989, 0.5531], ["Ga", 0.4974, 0.8338, 0.5523], ["Ga", 0.4992, 0.3333, 0.5534], ["Ga", 0.6649, 0.6649, 0.5512], ["Ga", 0.8365, 0.0033, 0.553], ["Ga", 0.6676, 0.1655, 0.5541], ["Ga", 0.8321, 0.4963, 0.5512], ["Ga", 0.002, 0.8361, 0.5518], ["Ga", 0.0015, 0.3328, 0.5536], ["N", 0.0, 0.5, 0.5384], ["N", 0.1667, 0.8333, 0.5384], ["N", 0.0, 0.0, 0.5384], ["N", 0.1667, 0.3333, 0.5384], ["N", 0.3333, 0.6667, 0.5384], ["N", 0.3333, 0.1667, 0.5384], ["N", 0.5, 0.5, 0.5384], ["N", 0.6667, 0.8333, 0.5384], ["N", 0.5, 0.0, 0.5384], ["N", 0.6667, 0.3333, 0.5384], ["N", 0.8333, 0.6667, 0.5384], ["N", 0.8333, 0.1667, 0.5384], ["Ga", 0.0, 0.5, 0.4959], ["Ga", 0.1667, 0.8333, 0.4959], ["Ga", 0.0, 0.0, 0.4959], ["Ga", 0.1667, 0.3333, 0.4959], ["Ga", 0.3333, 0.6667, 0.4959], ["Ga", 0.3333, 0.1667, 0.4959], ["Ga", 0.5, 0.5, 0.4959], ["Ga", 0.6667, 0.8333, 0.4959], ["Ga", 0.5, 0.0, 0.4959], ["Ga", 0.6667, 0.3333, 0.4959], ["Ga", 0.8333, 0.6667, 0.4959], ["Ga", 0.8333, 0.1667, 0.4959], ["N", 0.1667, 0.6667, 0.4821], ["N", 0.3333, 1.0, 0.4821], ["N", 0.1667, 0.1667, 0.4821], ["N", 0.3333, 0.5, 0.4821], ["N", 0.5, 0.8333, 0.4821], ["N", 0.5, 0.3333, 0.4821], ["N", 0.6667, 0.6667, 0.4821], ["N", 0.8333, 1.0, 0.4821], ["N", 0.6667, 0.1667, 0.4821], ["N", 0.8333, 0.5, 0.4821], ["N", 0.0, 0.8333, 0.4821], ["N", 1.0, 0.3333, 0.4821], ["Ga", 0.1667, 0.6667, 0.4396], ["Ga", 0.3333, 1.0, 0.4396], ["Ga", 0.1667, 0.1667, 0.4396], ["Ga", 0.3333, 0.5, 0.4396], ["Ga", 0.5, 0.8333, 0.4396], ["Ga", 0.5, 0.3333, 0.4396], ["Ga", 0.6667, 0.6667, 0.4396], ["Ga", 0.8333, 1.0, 0.4396], ["Ga", 0.6667, 0.1667, 0.4396], ["Ga", 0.8333, 0.5, 0.4396], ["Ga", 0.0, 0.8333, 0.4396], ["Ga", 1.0, 0.3333, 0.4396], ["N", 0.0, 0.5, 0.4257], ["N", 0.1667, 0.8333, 0.4257], ["N", 0.0, 0.0, 0.4257], ["N", 0.1667, 0.3333, 0.4257], ["N", 0.3333, 0.6667, 0.4257], ["N", 0.3333, 0.1667, 0.4257], ["N", 0.5, 0.5, 0.4257], ["N", 0.6667, 0.8333, 0.4257], ["N", 0.5, 0.0, 0.4257], ["N", 0.6667, 0.3333, 0.4257], ["N", 0.8333, 0.6667, 0.4257], ["N", 0.8333, 0.1667, 0.4257], ["Ga", 0.0, 0.5, 0.3833], ["Ga", 0.1667, 0.8333, 0.3833], ["Ga", 0.0, 0.0, 0.3833], ["Ga", 0.1667, 0.3333, 0.3833], ["Ga", 0.3333, 0.6667, 0.3833], ["Ga", 0.3333, 0.1667, 0.3833], ["Ga", 0.5, 0.5, 0.3833], ["Ga", 0.6667, 0.8333, 0.3833], ["Ga", 0.5, 0.0, 0.3833], ["Ga", 0.6667, 0.3333, 0.3833], ["Ga", 0.8333, 0.6667, 0.3833], ["Ga", 0.8333, 0.1667, 0.3833], ["N", 0.1667, 0.6667, 0.3694], ["N", 0.3333, 1.0, 0.3694], ["N", 0.1667, 0.1667, 0.3694], ["N", 0.3333, 0.5, 0.3694], ["N", 0.5, 0.8333, 0.3694], ["N", 0.5, 0.3333, 0.3694], ["N", 0.6667, 0.6667, 0.3694], ["N", 0.8333, 1.0, 0.3694], ["N", 0.6667, 0.1667, 0.3694], ["N", 0.8333, 0.5, 0.3694], ["N", 0.0, 0.8333, 0.3694], ["N", 1.0, 0.3333, 0.3694], ["H", 0.3333, 1.0, 0.3473], ["H", 0.1667, 0.1667, 0.3473], ["H", 0.3333, 0.5, 0.3473], ["H", 0.5, 0.8333, 0.3473], ["H", 0.6667, 0.6667, 0.3473], ["H", 0.6667, 0.1667, 0.3473], ["H", 0.8333, 0.5, 0.3473], ["H", 0.0, 0.8333, 0.3473], ["H", 1.0, 0.3333, 0.3473], ["Ga", 0.9991, 0.5028, 0.9977], ["Ga", 0.1694, 0.8346, 0.997], ["Ga", 0.9993, 0.0007, 0.0107], ["Ga", 0.1595, 0.3307, 0.9992], ["Ga", 0.3312, 0.6681, 0.9994], ["Ga", 0.3299, 0.1667, 0.9995], ["Ga", 0.5076, 0.5081, 0.0005], ["Ga", 0.6645, 0.8361, 0.0012], ["Ga", 0.4998, 0.0047, 0.9985], ["Ga", 0.6669, 0.3353, 0.9977], ["Ga", 0.8329, 0.6675, 0.0005], ["Ga", 0.8307, 0.1725, 0.9961], ["N", 0.1656, 0.6676, 0.0134], ["N", 0.3324, 0.0019, 0.0137], ["N", 0.167, 0.1689, 0.0153], ["N", 0.3332, 0.5003, 0.0126], ["N", 0.4979, 0.8356, 0.0136], ["N", 0.4995, 0.3349, 0.0124], ["N", 0.6715, 0.674, 0.0151], ["N", 0.8323, 0.0048, 0.0135], ["N", 0.6658, 0.1699, 0.0132], ["N", 0.8316, 0.501, 0.0133], ["N", 0.0014, 0.833, 0.0138], ["N", 0.9964, 0.3354, 0.0137], ["Ga", 0.1662, 0.6661, 0.0555], ["Ga", 0.3334, 0.9997, 0.0556], ["Ga", 0.17, 0.1702, 0.0576], ["Ga", 0.3332, 0.5004, 0.0555], ["Ga", 0.4984, 0.8337, 0.056], ["Ga", 0.5008, 0.3333, 0.0555], ["Ga", 0.6674, 0.6674, 0.0568], ["Ga", 0.8301, 0.0015, 0.057], ["Ga", 0.6665, 0.1673, 0.0554], ["Ga", 0.8332, 0.4988, 0.0557], ["Ga", 0.0008, 0.8301, 0.0571], ["Ga", 0.9989, 0.3338, 0.0554], ["N", 0.0, 0.5, 0.0702], ["N", 0.1667, 0.8333, 0.0702], ["N", 0.0, 0.0, 0.0702], ["N", 0.1667, 0.3333, 0.0702], ["N", 0.3333, 0.6667, 0.0702], ["N", 0.3333, 0.1667, 0.0702], ["N", 0.5, 0.5, 0.0702], ["N", 0.6667, 0.8333, 0.0702], ["N", 0.5, 0.0, 0.0702], ["N", 0.6667, 0.3333, 0.0702], ["N", 0.8333, 0.6667, 0.0702], ["N", 0.8333, 0.1667, 0.0702], ["Ga", 0.0, 0.5, 0.1127], ["Ga", 0.1667, 0.8333, 0.1127], ["Ga", 0.0, 0.0, 0.1127], ["Ga", 0.1667, 0.3333, 0.1127], ["Ga", 0.3333, 0.6667, 0.1127], ["Ga", 0.3333, 0.1667, 0.1127], ["Ga", 0.5, 0.5, 0.1127], ["Ga", 0.6667, 0.8333, 0.1127], ["Ga", 0.5, 0.0, 0.1127], ["Ga", 0.6667, 0.3333, 0.1127], ["Ga", 0.8333, 0.6667, 0.1127], ["Ga", 0.8333, 0.1667, 0.1127], ["N", 0.1667, 0.6667, 0.1266], ["N", 0.3333, 1.0, 0.1266], ["N", 0.1667, 0.1667, 0.1266], ["N", 0.3333, 0.5, 0.1266], ["N", 0.5, 0.8333, 0.1266], ["N", 0.5, 0.3333, 0.1266], ["N", 0.6667, 0.6667, 0.1266], ["N", 0.8333, 1.0, 0.1266], ["N", 0.6667, 0.1667, 0.1266], ["N", 0.8333, 0.5, 0.1266], ["N", 0.0, 0.8333, 0.1266], ["N", 1.0, 0.3333, 0.1266], ["Ga", 0.1667, 0.6667, 0.169], ["Ga", 0.3333, 1.0, 0.169], ["Ga", 0.1667, 0.1667, 0.169], ["Ga", 0.3333, 0.5, 0.169], ["Ga", 0.5, 0.8333, 0.169], ["Ga", 0.5, 0.3333, 0.169], ["Ga", 0.6667, 0.6667, 0.169], ["Ga", 0.8333, 1.0, 0.169], ["Ga", 0.6667, 0.1667, 0.169], ["Ga", 0.8333, 0.5, 0.169], ["Ga", 0.0, 0.8333, 0.169], ["Ga", 1.0, 0.3333, 0.169], ["N", 0.0, 0.5, 0.1829], ["N", 0.1667, 0.8333, 0.1829], ["N", 0.0, 0.0, 0.1829], ["N", 0.1667, 0.3333, 0.1829], ["N", 0.3333, 0.6667, 0.1829], ["N", 0.3333, 0.1667, 0.1829], ["N", 0.5, 0.5, 0.1829], ["N", 0.6667, 0.8333, 0.1829], ["N", 0.5, 0.0, 0.1829], ["N", 0.6667, 0.3333, 0.1829], ["N", 0.8333, 0.6667, 0.1829], ["N", 0.8333, 0.1667, 0.1829], ["Ga", 0.0, 0.5, 0.2253], ["Ga", 0.1667, 0.8333, 0.2253], ["Ga", 0.0, 0.0, 0.2253], ["Ga", 0.1667, 0.3333, 0.2253], ["Ga", 0.3333, 0.6667, 0.2253], ["Ga", 0.3333, 0.1667, 0.2253], ["Ga", 0.5, 0.5, 0.2253], ["Ga", 0.6667, 0.8333, 0.2253], ["Ga", 0.5, 0.0, 0.2253], ["Ga", 0.6667, 0.3333, 0.2253], ["Ga", 0.8333, 0.6667, 0.2253], ["Ga", 0.8333, 0.1667, 0.2253], ["N", 0.1667, 0.6667, 0.2392], ["N", 0.3333, 1.0, 0.2392], ["N", 0.1667, 0.1667, 0.2392], ["N", 0.3333, 0.5, 0.2392], ["N", 0.5, 0.8333, 0.2392], ["N", 0.5, 0.3333, 0.2392], ["N", 0.6667, 0.6667, 0.2392], ["N", 0.8333, 1.0, 0.2392], ["N", 0.6667, 0.1667, 0.2392], ["N", 0.8333, 0.5, 0.2392], ["N", 0.0, 0.8333, 0.2392], ["N", 1.0, 0.3333, 0.2392], ["H", 0.3333, 1.0, 0.2614], ["H", 0.1667, 0.1667, 0.2614], ["H", 0.3333, 0.5, 0.2614], ["H", 0.5, 0.8333, 0.2614], ["H", 0.6667, 0.6667, 0.2614], ["H", 0.6667, 0.1667, 0.2614], ["H", 0.8333, 0.5, 0.2614], ["H", 0.0, 0.8333, 0.2614], ["H", 1.0, 0.3333, 0.2614], ["Pr", 0.3486, 0.4558, 0.935], ["Pr", 0.1563, 0.3819, 0.8676], ["O", 0.6249, 0.2991, 0.6482], ["O", 0.8636, 0.9722, 0.7396], ["Hf", 0.5018, 0.839, 0.9352], ["O", 0.0521, 0.7791, 0.6939], ["O", 0.9295, 0.5395, 0.7931], ["O", 0.5633, 0.8926, 0.8457], ["Hf", 0.6585, 0.1736, 0.931], ["Hf", 0.1201, 0.6554, 0.668], ["Hf", 0.1788, 0.0263, 0.8151], ["O", 0.0829, 0.8173, 0.8264], ["Pr", 0.4129, 0.6346, 0.7475], ["Hf", 0.7725, 0.558, 0.8138], ["Hf", 0.0511, 0.1934, 0.6735], ["N", 0.3537, 0.0284, 0.8488], ["N", 0.8047, 0.3679, 0.7373], ["N", 0.5476, 0.7499, 0.6939], ["Pr", 0.8066, 0.3309, 0.6767], ["O", 0.6186, 0.1304, 0.7772], ["O", 0.7812, 0.0084, 0.8039], ["O", 0.6604, 0.8407, 0.9608], ["O", 0.4304, 0.6487, 0.8027], ["O", 0.3448, 0.8365, 0.9089], ["Hf", 0.6229, 0.803, 0.8147], ["O", 0.8556, 0.8773, 0.9112], ["O", 0.3369, 0.6744, 0.9582], ["O", 0.3982, 0.3703, 0.8931], ["O", 0.1752, 0.8333, 0.6453], ["N", 0.4744, 0.1379, 0.9045], ["O", 0.5445, 0.5475, 0.9618], ["O", 0.1702, 0.4992, 0.9127], ["Hf", 0.7927, 0.3266, 0.781], ["O", 0.3655, 0.4547, 0.7101], ["O", 0.7033, 0.5703, 0.9066], ["N", 0.2154, 0.3525, 0.6533], ["O", 0.0375, 0.802, 0.7547], ["N", 0.1359, 0.3005, 0.9593], ["N", 0.997, 0.5111, 0.9564], ["Hf", 0.0143, 0.4102, 0.7357], ["O", 0.6748, 0.1633, 0.8649], ["Pr", 0.155, 0.6535, 0.8082], ["Hf", 0.9978, 0.3326, 0.9365], ["Hf", 0.3352, 0.1683, 0.8779], ["N", 0.2984, 0.2347, 0.8355], ["N", 0.4997, 0.0114, 0.9573], ["O", 0.0129, 0.9936, 0.653], ["Pr", 0.501, 0.2127, 0.8153], ["O", 0.5311, 0.6844, 0.9112], ["O", 0.7062, 0.7537, 0.8542], ["Pr", 0.044, 0.064, 0.9367], ["Pr", 0.9583, 0.792, 0.8708], ["O", 0.0536, 0.5099, 0.8513], ["O", 0.6576, 0.4192, 0.7806], ["Hf", 0.1686, 0.7633, 0.7299], ["O", 0.2923, 0.7034, 0.7021], ["O", 0.3885, 0.5448, 0.8547], ["O", 0.0069, 0.2, 0.9039], ["O", 0.1817, 0.1327, 0.6985], ["Hf", 0.3615, 0.4366, 0.8137], ["Pr", 0.7999, 0.0163, 0.8715], ["Hf", 0.9853, 0.1627, 0.8107], ["Hf", 0.5597, 0.5628, 0.8715], ["O", 0.001, 0.0291, 0.8418], ["N", 0.8205, 0.1759, 0.9557], ["O", 0.9244, 0.2353, 0.847], ["O", 0.7434, 0.3441, 0.8233], ["O", 0.0714, 0.0778, 0.7849], ["N", 0.881, 0.1825, 0.6535], ["O", 0.3176, 0.1201, 0.6478], ["Hf", 0.1608, 0.6743, 0.931], ["O", 0.6836, 0.4773, 0.6936], ["O", 0.5109, 0.9703, 0.652], ["O", 0.635, 0.9934, 0.9085], ["N", 0.5293, 0.5477, 0.6518], ["N", 0.3187, 0.9592, 0.7097], ["O", 0.6805, 0.3449, 0.9567], ["Hf", 0.3262, 0.0115, 0.9365], ["O", 0.481, 0.2551, 0.7294], ["O", 0.1557, 0.3685, 0.8134], ["O", 0.5985, 0.0171, 0.7249], ["O", 0.832, 0.6701, 0.96], ["Hf", 0.4891, 0.9957, 0.8726], ["N", 0.1731, 0.8336, 0.9567], ["Hf", 0.8701, 0.8168, 0.7597], ["O", 0.0007, 0.6619, 0.9079], ["Hf", 0.4776, 0.8899, 0.6909], ["O", 0.2892, 0.6523, 0.6471], ["O", 0.7321, 0.655, 0.737], ["O", 0.3795, 0.4204, 0.7713], ["Hf", 0.3761, 0.563, 0.6741], ["O", 0.5674, 0.474, 0.8322], ["Hf", 0.7038, 0.7135, 0.9347], ["Pr", 0.4477, 0.3151, 0.6765], ["O", 0.9182, 0.243, 0.7729], ["O", 0.7764, 0.7337, 0.7986], ["Hf", 0.8339, 0.5176, 0.9323], ["O", 0.8309, 0.5591, 0.8551], ["N", 0.3243, 0.0863, 0.7803], ["O", 0.18, 0.0292, 0.9035], ["O", 0.033, 0.5471, 0.7066], ["Hf", 0.1825, 0.9741, 0.6767], ["Hf", 0.6636, 0.437, 0.7356], ["Hf", 0.4343, 0.0445, 0.7487], ["O", 0.828, 0.3552, 0.9069], ["Hf", 0.8484, 0.3716, 0.8599], ["O", 0.6146, 0.8298, 0.7689], ["Hf", 0.7306, 0.0236, 0.7573], ["Pr", 0.7264, 0.7033, 0.6841], ["N", 0.9608, 0.5116, 0.6469], ["Pr", 0.2448, 0.2138, 0.7463], ["O", 0.0329, 0.2769, 0.7118], ["O", 0.1661, 0.5641, 0.7587], ["O", 0.2942, 0.1469, 0.9599], ["O", 0.3296, 0.8389, 0.7603]]}, "definitions": "The barrier for holes is the channel's valence edge less the insulator's, and that for electrons is the insulator's conduction edge less the channel's. By our own rule, the glass's valence edge passes over one filled level for every 20 anions, which in oxides usually puts it 0.2 to 0.7 eV under the highest, and with nitrogen can put it further. Its conduction edge passes over up to as many empty levels that are spread over fewer than ten atoms.", "run_times": ["r²SCAN and HSE06 on the channel's crystal in our DFT code (4 atoms): 11 s on 16 vCPUs (Intel Xeon).", "melt, quench and vibrations of the glass with PET-MAD, 6 runs (99 atoms): 1,140 to 2,094 s each on 4 vCPUs (AMD EPYC).", "r²SCAN relaxation of the glass in our DFT code, 6 runs (99 atoms): 372 to 2,783 s each on 16 vCPUs (Intel Xeon).", "levels of the glass in our DFT code, once with HSE06 and twice with dielectric-dependent PBE0, 6 runs (99 atoms): 590 to 919 s each on 16 vCPUs (Intel Xeon).", "melt and quench of the insulator on the channel with PET-MAD, 10 runs (283 atoms): 913 to 1,667 s each on 16 vCPUs (AMD EPYC, Intel Xeon).", "r²SCAN relaxation of the stack in our DFT code, 10 runs (373 atoms): 559 to 2,962 s each on 16 vCPUs (Intel Xeon)."]}